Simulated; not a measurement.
{"formula": "Ag2TeSe2S", "space_group": "Cc", "property": "electric field gradients and quadrupole couplings", "method": {"name": "r²SCAN+rVV10", "program": "dft", "known_error": "In our tests on 74 crystals, 83 quadrupole couplings of various elements lay typically 10% from the measured ones, and within 25% four times in five, though small ones can be far off."}, "notes": ["The gradients are for atoms at rest. Vzz is the tensor's principal value of largest size. A coupling is the size of eQVzz/h, for the isotope's tabulated quadrupole moment Q (Stone, IAEA, INDC(NDS)-0833, 2021). A site's number counts its element's sites in the structure's order.", "Spin–orbit coupling is left out, which can move the gradients at and beside Te. In our tests it moved some heavy elements' by next to nothing, and Bi's in Bi₂Se₃ by over half.", "The remaining notes are on the crystal's structure and ground state.", "r²SCAN+rVV10 puts Cu's and Ag's filled d levels too high, so such a compound's gap is typically 0.6 to 1.1 eV too narrow, and can close."], "caution": "The crystal's structure or ground state is in some doubt; see the notes after the results.", "values": {"sites": {"Ag1": {"Vzz_1e21_V_per_m2": -9.16, "asymmetry": 0.06}, "Ag2": {"Vzz_1e21_V_per_m2": 8.07, "asymmetry": 0.71}, "Te": {"Vzz_1e21_V_per_m2": -23.1, "asymmetry": 0.15}, "Se1": {"Vzz_1e21_V_per_m2": 34.3, "asymmetry": 0.16}, "Se2": {"Vzz_1e21_V_per_m2": 40.9, "asymmetry": 0.14}, "S": {"Vzz_1e21_V_per_m2": 17.8, "asymmetry": 0.09, "Vzz_axis": "towards a neighbouring Te", "isotope": "33S", "quadrupole_coupling_size_MHz": 29.8, "highest_NQR_line_MHz": 14.9}}}, "structure": {"cell": {"a": 6.983, "b": 11.809, "c": 7.485, "beta": 113.1}, "sites": [["Ag", "4a", 0, 0.0753, 0], ["Ag", "4a", 0.0238, 0.2635, 0.5099], ["Te", "4a", 0.4996, 0.0958, 0.4971], ["Se", "4a", 0.2488, 0.3889, 0.8168], ["Se", "4a", 0.2507, 0.0569, 0.7851], ["S", "4a", 0.2896, 0.2554, 0.3453]], "relaxed_in": "r²SCAN+rVV10", "starting_structure": "a calculated one from the Open Quantum Materials Database"}, "ground_state": {"method": "r²SCAN+rVV10", "program": "dft", "energy_above_hull_meV_per_atom": 3, "magnetic_order": "none"}, "notes_on_the_results": {"notes": ["Among the atoms of S, Vzz lies along 2 different directions.", "By Löwdin's projections, S's p orbital along the axis of Vzz holds 1.22 electrons, and the two across it 1.75 each on average. These counts move charge from anions to cations, so they compare only between sites with like neighbours, and to about 0.03 electron. In our tests such counts followed large changes of a gradient, but not always those of about 10%.", "The remaining notes are on the crystal's structure and ground state.", "The crystal's relaxation moved far from the starting structure."]}, "run_times": {"this_property": ["r²SCAN+rVV10 single point with electric field gradients (12 atoms, 135 k-points): 20 s on 16 vCPUs (AMD EPYC).", "r²SCAN+rVV10 single point (12 atoms, 135 k-points): 21 s on 16 vCPUs (AMD EPYC).", "Together these used 11 vCPU-minutes."]}}